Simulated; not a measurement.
{"formula": "MgGa", "space_group": "I4_1/a", "property": "relaxed structure and formation energy", "method": {"name": "r²SCAN", "program": "dft", "known_error": "On alloys and other crystals with few anions or none in our tests, it missed measured formation enthalpies by 0.05 eV per atom and volumes by 1.5% on average. Its competing phases and elements may have used one too. Put on one zero, their energies agreed within 0.13 meV per atom in nine of ten, but about one magnetic run in fifty ended in another state."}, "notes": ["A learned potential took the relaxation's first steps, and DFT finished it. No distortion of lower symmetry was looked for, except any that an order of spins or orbitals brings, so the crystal may be unstable against one.", "The hull is built from a list of measured and predicted phases of these elements, in the same method. Most of those were relaxed by a learned potential and then loosely by DFT, which in a few left the potential's cell as it was.", "The states at the Fermi level are averaged over about 0.1 eV.", "The formation energy is relative to hcp Mg and α-Ga.", "A real form can lie above another if it is made at high pressure or temperature. DFT can also misrank two forms, as r²SCAN puts rutile above anatase, and hcp Co above bcc."], "values": {"formation_energy_eV_per_atom": -0.166, "energy_above_hull_meV_per_atom": 8, "cohesive_energy_eV_per_atom": 2.44, "band_gap_eV": 0.0, "states_at_fermi_level_per_eV_per_atom": 0.31, "unenhanced_sommerfeld_coefficient_mJ_per_K2_per_mol_of_atoms": 0.72, "density_g_per_cm3": 4.12, "volume_Å3_per_atom": 18.97, "magnetic_order": "none", "dimensions_of_bonding": 3, "is_polar": false, "nearest_neighbours_Å": {"Ga–Ga": 2.63, "Mg–Ga": 2.8}, "neighbours": {"Mg": "7 Ga at 2.80 to 3.32 Å and 6 Mg at 3.15 to 3.47 Å", "Ga": "3 Ga (2 at 2.63 and 1 at 2.84 Å) and 7 Mg at 2.80 to 3.32 Å"}, "lowest_mixture_of_other_formulas": [{"formula": "Mg2Ga", "space_group": "P-62c", "share_of_atoms": 0.5, "formation_energy_eV_per_atom": -0.154, "structure_is_from": "the Materials Project"}, {"formula": "MgGa2", "space_group": "P6_3/mmc", "share_of_atoms": 0.5, "formation_energy_eV_per_atom": -0.149, "structure_is_from": "the Materials Project"}], "energy_above_that_mixture_meV_per_atom": -14}, "measured": ["Measured: formation enthalpy -26 kJ/mol (referred to solid Mg and solid Ga).", "Measured: formation enthalpy -21.07 kJ/mol (derived from measured fusion and liquid mixing enthalpies, fusion and mixing calorimetry).", "Measured: volume 19.16 Å³/atom (diffraction)."], "structure": {"origin_choice": 2, "cell": {"a": 10.531, "c": 5.474}, "sites": [["Mg", "16f", 0.072, 0.1188, 0.3917], ["Ga", "16f", 0.1085, 0.0514, 0.881]], "relaxed_in": "r²SCAN", "before_relaxation": {"source": "a calculated one from the Materials Project", "space_group": "I4_1/a", "origin_choice": 2, "cell": {"a": 10.494, "c": 5.499}, "sites": [["Mg", "16f", 0.0727, 0.1175, 0.392], ["Ga", "16f", 0.108, 0.0516, 0.8804]]}}, "notes_on_the_results": {"notes": ["The crystal lies 8 meV per atom above another structure of this formula, one built by analogy with a form of CaGa, in space group Cmcm. That structure has a formation energy of −0.173 eV per atom and 19.8 Å³ per atom, and is listed with 4 atoms in its primitive cell. On its own mesh of k-points, that structure's gap is zero in r²SCAN.", "The relaxed crystal is itself among the listed phases, one from the Materials Project, and the Materials Project or the COD lists a sample in its space group.", "No moments survive from a start with parallel spins."]}, "run_times": {"relaxation_and_ground_state": ["r²SCAN single point, 2 runs (16 atoms): 14 s (160 k-points, light settings) and 16 s (32 k-points, spin-polarised) on 4 vCPUs (AMD EPYC).", "r²SCAN single point, 2 runs (16 atoms): 9 s (320 k-points) and 9 s (160 k-points, spin-polarised, light settings) on 16 vCPUs (AMD EPYC).", "r²SCAN relaxation, 2 runs (16 atoms, 5 steps): 14 s (160 k-points) and 19 s (320 k-points) on 16 vCPUs (AMD EPYC).", "r²SCAN single point with band energies (16 atoms, 160 k-points, bands at 112 k-points): 12 s on 16 vCPUs (AMD EPYC).", "Together these used 19 vCPU-minutes."]}}